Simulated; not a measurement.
{"formula": "Ca2Au2Sn", "space_group": "C2/c", "property": "optical response and colour of a metal", "method": {"name": "r²SCAN", "program": "dft", "known_error": "In our tests on 21 metals, its reflectance near 633 nm missed the measured one by 4 percentage points in the median, but by 19 to 28 in copper, TiN and AuAl₂, and in an earlier test by 38 in VN."}, "notes": ["The spectrum is that of independent particles, without local fields or spin–orbit coupling. The free electrons' damping isn't calculated, but taken as 0.1 eV. The transitions between bands are smeared by 0.1 eV, and their lifetimes, which would smooth peaks and dips, are left out.", "A reflectance is a flat surface's at normal incidence, and the colour is that of its mirror reflection in daylight. They and ε are means over polarisations. The film is free-standing and has that mean ε, and the sunlight is AM1.5G. The sphere is far smaller than the wavelength, and a value for a range is a mean over photon energy.", "r²SCAN puts the filled d bands of Au too high, so any transitions from them begin too low, in a true metal by some tenths of an eV.", "The lowest plasmon is taken as the first energy at which ε₁ rises through zero with an ε₂ under 2, or under 5 if that zero is sharp. The strongest peak of energy loss can lie far higher. Over 8 eV ε₁ often grazes zero, so the plasmon can be many eV wide, and another zero could have counted. Its energy hasn't been tested against measurement."], "structure": {"cell": {"a": 10.413, "b": 5.787, "c": 8.358, "beta": 105.79}, "sites": [["Ca", "8f", 0.1528, 0.1458, 0.1509], ["Au", "8f", 0.1352, 0.3696, 0.4905], ["Sn", "4e", 0, 0.6896, 0.25]], "relaxed_in": "r²SCAN", "starting_structure": "a calculated one from the Alexandria database"}, "values": {"unscreened_plasma_energy_of_free_electrons_eV": 2.89, "least_unscreened_plasma_energy_over_polarisations_eV": 2.22, "polarisation_of_plasmon_and_onset": "in the direction in which the crystal conducts best", "lowest_plasmon_eV": 11.37, "interband_onset_eV": null, "reflectance_percent": {"450 nm": 56, "550 nm": 62, "633 nm": 61, "650 nm": 61}, "permittivity_at_633_nm": {"ε1": -7.4, "ε2": 17}, "interband_ε2": {"0.5 eV": 69, "0.75 eV": 64, "1 eV": 47, "1.25 eV": 33, "1.5 eV": 22, "2 eV": 17, "3 eV": 6.3, "5 eV": 5.7}, "plasmonic_quality_−ε1/ε2_at_633_nm": 0.44, "colour_CIELAB": {"L*": 82, "a*": -1, "b*": 4, "C*": 4}, "sunlight_absorbed_by_an_opaque_piece_percent": 37, "daylight_through_a_10_nm_film_percent": 31, "width_of_hyperbolic_range_eV": 0.0, "absorption_of_a_small_sphere_in_water_um2_per_um3": {"400 to 700 nm": 27, "700 to 1350 nm": 5.2}, "mean_interband_ε2_from_800_to_2500_nm": 47}, "ground_state": {"method": "r²SCAN", "program": "dft", "energy_above_hull_meV_per_atom": 30, "magnetic_order": "none"}, "notes_on_the_results": {"notes": ["The free electrons' plasma energy is 2.89 eV (3.6 at 33° from a, 2.8 at 49° from c and 2.2 along b). The plasmon is given for light polarised in the direction in which the crystal conducts best. That polarisation's ε₁ first rises through zero at 0.56 eV, but with an ε₂ of 66 that is too damped to count as a plasmon. The lowest zero that is sharp, or has little loss, is the plasmon at 11.37 eV.", "Up to 8 eV, the mean ε₂ of the transitions between bands has a local peak of 6.3 at 4.3 eV. For light polarised in the direction in which the crystal conducts best, the ε₂ of the transitions between bands is already over 1 at 0.3 eV, the lowest energy that is looked at, so no onset is given. A clear window, in which it stays under 1 just above the plasmon, is looked for only where the plasmon lies under 5 eV.", "At 633 nm, by axis, ε is −11 + 20i at 23° from c, −8.1 + 15i at 39° from a and −3.6 + 16i along b. Depending on the polarisation, the reflectance runs from 55 to 66%, a contrast of 11 points.", "Between 0.5 and 5 eV, a small sphere of it in water absorbs with its most prominent peak at 3.17 eV, where its cross-section for each volume is 65 μm² per μm³ and ε is −2.2 + 3.2i for the polarisation that absorbs most. The sphere's plasmon needs ε₁ near −3.5 and a small ε₂.", "From 3.38 eV to 5.73 eV, ε₁ is negative for one polarisation and positive for another, and that is the widest of several such stretches. But to count as hyperbolic it has to be larger in size than ε₂ in both, and no such range is 0.05 eV wide. Within that stretch it comes nearest at 3.58 eV, where ε is −1.9 + 4.8i along a and 1.5 + 3.9i perpendicular to the ab plane."]}, "run_times": {"this_property": ["r²SCAN single point with independent-particle optics (10 atoms, 240 k-points, 161 bands, k·p interpolation between the k-points): 6.0 min on 4 vCPUs (Intel Xeon)."]}}